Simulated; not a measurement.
{"formula": "SrLaSn", "space_group": "P6_3/mmc", "property": "electric field gradients and quadrupole couplings", "method": {"name": "r²SCAN", "program": "dft", "known_error": "In our tests on 74 crystals, 83 quadrupole couplings of various elements lay typically 10% from the measured ones, and within 25% four times in five, though small ones can be far off."}, "notes": ["The gradients are for atoms at rest. Vzz is the tensor's principal value of largest size. A coupling is the size of eQVzz/h, for the isotope's tabulated quadrupole moment Q (Stone, IAEA, INDC(NDS)-0833, 2021).", "Spin–orbit coupling is left out, which can move the gradients at and beside Sn. In our tests it moved some heavy elements' by next to nothing, and Bi's in Bi₂Se₃ by over half."], "caution": "Some of these results are doubtful; see the notes after them.", "structure": {"cell": {"a": 5.691, "c": 7.208}, "sites": [["Sr", "2a", 0, 0, 0], ["La", "2c", "1/3", "2/3", 0.25], ["Sn", "2d", "1/3", "2/3", 0.75]], "relaxed_in": "r²SCAN", "starting_structure": "a calculated one from the Open Quantum Materials Database"}, "values": {"sites": {"Sr": {"Vzz_1e21_V_per_m2": 2.33, "asymmetry": 0.0, "isotope": "87Sr", "quadrupole_coupling_size_MHz": 17.2, "highest_NQR_line_MHz": 2.86}, "La": {"Vzz_1e21_V_per_m2": -3.78, "asymmetry": 0.0, "Vzz_axis": "along c (towards a neighbouring Sn)", "isotope": "139La", "quadrupole_coupling_size_MHz": 18.8, "highest_NQR_line_MHz": 4.04}, "Sn": {"Vzz_1e21_V_per_m2": 4.5, "asymmetry": 0.0}}}, "ground_state": {"method": "r²SCAN", "program": "dft", "energy_above_hull_meV_per_atom": 94, "magnetic_order": "none"}, "notes_on_the_results": {"notes": ["At Sr and Sn, a coarser mesh of k-points may change the gradient by up to a quarter, or by 0.04 × 10²¹ V/m² where it is small."]}, "run_times": {"this_property": ["r²SCAN single point with electric field gradients (6 atoms, 2,700 k-points): 12 s on 16 vCPUs (AMD EPYC).", "r²SCAN single point with electric field gradients (6 atoms, 1,089 k-points): 17 s on 4 vCPUs (AMD EPYC).", "Together these used 4.3 vCPU-minutes."]}}